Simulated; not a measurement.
{"material": "amorphous Al₅₄Hf₂₅Si₂₁ oxide", "family": "amorphous high-κ oxides", "design": {"base": "Al", "second": "Si", "second_percent": 21, "third": "Hf", "third_percent": 25, "fourth": null, "fourth_percent": 0, "nitrogen": 0}, "nominal_atomic_percent": {"Al": 19.78, "Hf": 9.16, "O": 63.37, "Si": 7.69}, "method": "The learned potential PET-MAD-S 1.6 cooled 6 melts of about 101 atoms (starting temperature 3800 to 4500 K) at 83 to 99 K/ps, with its pressure corrected to DFT's, to 45% of their starting temperature, and then to 300 K in a few ps. r²SCAN+rVV10 then relaxed each glass's atoms and volume at 0 K. Springs kept the hot anions from pairing. So fast a quench leaves more disorder than a real glass has, and the composition may really crystallise or unmix. VASP then calculated the cells in r²SCAN+rVV10 at one k-point, without spin. A cell counts as relaxed if no force is over 0.15 eV/Å. A learned potential proposes how the ions follow a strain or a field, and directions in which it slides are pinned. That can leave one cell's modulus a fifth too high. The moduli are Voigt's averages, an upper bound. Neighbours are counted within 1.32 times the cation's usual distance to its three nearest anions, and their means are over the cations. The mean bond length averages each kind of bond's median. The formation energy is from the elements' crystals and molecules, whose runs had their own cutoff and k-meshes, with no correction. The electrons' responses are plain r²SCAN's. The spectrum is of independent electrons on a finer mesh, with the empty bands raised by HSE06's shift. Tauc's line is fitted where α is 30,000 to 200,000 per cm, and no gap is given where it ends well below the cells' lowest transitions. The index is at 633 nm, from ε∞ in a finite field, with that spectrum's dispersion.", "check_against_measurements": {"summary": "Against measurements on dense films and bulk glasses of oxides and oxynitrides, this method's mean error, and its root-mean-square error in a change, were: density 1% low and 5% (45 cases); Young's modulus 18% low and 21% (29 cases); index 1% high and 3% (34 cases); dielectric constant κ 3% low and 37% (76 cases); Tauc gap 13% low and 23% (31 cases, and 1 with no value). Over amorphous materials of all sorts, they were 1% high and 2% for 50 bond lengths, and 1% high and 13% for 53 coordination numbers. No formation energy or thermal conductivity was compared.", "properties": {"density": {"bar": "met", "least_change_taken_as_resolved": "12%"}, "Young's modulus": {"bar": "missed, with an error in a change of 21% (23% among films), against a bar of 11% and 64% for predicting no change", "least_change_taken_as_resolved": "26%"}, "refractive index": {"bar": "missed, with an error in a change of 4.1% among films, against a bar of 3.5% and 19% for predicting no change", "least_change_taken_as_resolved": "7%"}, "dielectric constant κ": {"bar": "missed, with an error in a change of 37% (45% among films), against a bar of 15% and 90% for predicting no change", "least_change_taken_as_resolved": "57%"}, "Tauc gap": {"bar": "missed, with an error in a change of 23%, against a bar of 9% and 39% for predicting no change", "least_change_taken_as_resolved": "26%"}, "mean bond length": {"bar": "missed, with an error in a change of 2.7% among films, against a bar of 2% and 22% for predicting no change", "least_change_taken_as_resolved": "4%"}, "mean coordination number": {"bar": "missed, with an error in a change of 13% (15% among films), against a bar of 10% and 69% for predicting no change", "least_change_taken_as_resolved": "17%"}}}, "density_g_per_cm3": {"mean": 4.764, "standard_error": 0.12, "cells": 6}, "youngs_modulus_gpa": {"mean": 138.572, "standard_error": 11.187, "cells": 6}, "refractive_index": {"mean": 1.759, "standard_error": 0.018, "cells": 4}, "static_dielectric_constant": {"mean": 9.262, "standard_error": 0.285, "cells": 4}, "tauc_gap_ev": {"mean": 5.981, "standard_error": 0.101, "cells": 4}, "mean_coordination": {"mean": 4.919, "standard_error": 0.068, "cells": 6}, "mean_bond_length_angstrom": {"mean": 1.881, "standard_error": 0.008, "cells": 6}, "formation_energy_ev_per_atom": {"mean": -3.276, "standard_error": 0.012, "cells": 6}, "reuss_lower_bound_on_youngs_modulus_gpa": 127.575, "neighbours": {"Al": {"O": {"number": 4.575, "median_distance_angstrom": 1.809}}, "Hf": {"O": {"number": 6.382, "median_distance_angstrom": 2.127}}, "O": {"Al": {"number": 1.43, "median_distance_angstrom": 1.809}, "Hf": {"number": 0.914, "median_distance_angstrom": 2.127}, "Si": {"number": 0.5, "median_distance_angstrom": 1.634}}, "Si": {"O": {"number": 4.085, "median_distance_angstrom": 1.634}}}, "spectrum": {"note": "Near and below the gap it includes the defect states that so fast a quench leaves.", "photon_energy_ev": [5.0, 5.5, 6.0, 6.5, 7.0, 7.5, 8.0, 8.5, 9.0], "epsilon_2": [0.0, 0.005, 0.036, 0.186, 0.62, 1.248, 1.811, 2.171, 2.446]}, "notes_on_the_results": {"remarks": ["HSE06's highest filled and lowest empty levels at Γ, which may be a defect's, lie 5.39, 5.63, 5.76, 5.51 eV apart in the cells. It puts the six levels on each side of the gap 1.18 eV further apart, on average, than r²SCAN does.", "Tauc's line is fitted to the cells' mean r²SCAN spectrum of independent electrons, raised by that much, where α is 30,000 to 200,000 cm⁻¹. α first reaches 10,000 cm⁻¹ at 6.20 eV and 100,000 cm⁻¹ at 7.00 eV.", "The cells' own indices are 1.759, 1.729, 1.810, 1.738, and those cells' mean density is 4.839 g/cm³."]}, "run_times": ["melt and quench on the learned potential PET-MAD-S 1.6 (with VASP's single points, to correct its pressure), 6 runs (101 atoms): 3,463 to 6,765 s each on 4 vCPUs (AMD EPYC, Intel Xeon).", "r²SCAN+rVV10 relaxation in VASP, 6 runs (101 atoms): 186 to 276 s each on 16 vCPUs (AMD EPYC, Intel Xeon).", "r²SCAN response to a field in VASP, 4 runs (101 atoms): 1,013 to 1,262 s each on 16 vCPUs (AMD EPYC).", "r²SCAN+rVV10 force constants in VASP, 4 runs (101 atoms): 385 to 660 s each on 16 vCPUs (AMD EPYC, Intel Xeon).", "r²SCAN+rVV10 elastic constants in VASP, 6 runs (101 atoms): 467 to 1,251 s each on 16 vCPUs (AMD EPYC, Intel Xeon).", "HSE06 levels in VASP, 4 runs (101 atoms): 160 to 242 s each on 16 vCPUs (AMD EPYC).", "r²SCAN optical spectrum in VASP, 4 runs (101 atoms): 372 to 885 s each on 16 vCPUs (AMD EPYC, Intel Xeon)."]}